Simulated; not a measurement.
{"material": "Im-3m Fe(110) on I4₁md NbAs(001)", "family": "joints between two conductors", "design": {"substrate": "NbAs", "film": "Fe", "fit": 1}, "method": "One abrupt interface between two stoichiometric slabs in vacuum, at 0 K, with the film strained to the substrate. Indices are on the axes of each space group's standard setting. Each crystal was relaxed beforehand in r²SCAN+rVV10 in VASP. The learned potential PET-MAD ranked its faces and endings, and with D3 chose the arrangement, and but for magnetic metals and some other magnets set the film's thinning and inner displacements and each slab's far face, which DFT holds as they are. On earlier builds of our DFT code (PAW, 480 eV, dipole correction), r²SCAN+rVV10 first relaxed up to 6 Å on each side of the interface, and the same atoms of each slab alone, for up to three pairs of endings. The reported pair is the one that then had the highest work of separation less the cost of its two cuts, which is the potential's less what the bare slabs gain in DFT. The (001) of NbAs is cut with its metal outermost. Wherever its bare slab's outer plane isn't yet wholly of As, the method starts that slab again with its outer bilayer slid and turned over, so that each Nb lies over an atom of As in the next bilayer, and each As over one of Nb. The film is then joined to the substrate again. PET-MAD, with D3, tries 48 placings of the two relaxed slabs as rigid bodies, and r²SCAN+rVV10 relaxes the best. That cell ends 0.66 J/m² below the first, so it's reported, and its positions from the learned potential are that placing's. In the reported joined cell, NbAs's outer plane is wholly of As. The other bare slab is the search's own, and may not be its lowest.", "check_against_measurements": {"summary": "The works were compared with published values for 30 pairs. The 6 pairs of solid elements, whose values rest on estimated surface energies, were 0.27 J/m² off (root mean square), but the 24 of a metal on a carbide, nitride or boride, mostly measured as liquid drops and then raised by 28% (the median by which the solid metals' calculated surface energies exceed their liquids' measured surface tensions), were 1.3 J/m² too high on average, and their differences hardly beat predicting none (1.15 against 1.26 J/m²). The work functions of 41 faces, nearly all of elements, were 0.31 eV off, and 0.11 eV too low on average. Works between other compounds, and the distance, are unchecked. About a fifth of the library was added after this comparison: most of its magnets, ordered alloys and semimetals, every crystal of over 24 atoms, and those with Pr, Nd or a noble gas.", "properties": {"work of separation": {"bar": "missed, with an error in a change of 1.18 J/m², against a bar of 0.45 and 1.44 for predicting no change", "least_change_taken_as_resolved": "1.45 J/m²"}, "contact potential": {"bar": "missed, with an error in a change of 0.41 eV, against a bar of 0.30 and 0.82 for predicting no change", "least_change_taken_as_resolved": "0.45 eV"}}}, "warnings": ["Nothing tests how far the two crystals would react in time, or whether this interface could be grown. Other faces, endings or oxygen contents can give very different values."], "caution": "Some of these results are doubtful; see the notes after them.", "substrate": {"formula": "NbAs", "space_group": "I4_1md", "lattice_lengths_A": [3.454, 3.454, 11.718], "face": "(001)", "cells_in_the_ending": 1, "outer_planes_before_relaxing": "Nb, As at 1.0 Å, Nb at 2.9 Å", "on_the_relaxed_bare_face": "each element's outermost atom lies at a depth of 0.0 Å for As and 1.0 Å for Nb", "bare_work_function_eV": 4.45}, "film": {"formula": "Fe", "space_group": "Im-3m", "lattice_lengths_A": [2.855, 2.855, 2.855], "face": "(110)", "cells_in_the_ending": 1, "outer_planes_before_relaxing": "Fe, Fe at 2.0 Å", "note": "The lattice lengths are the unstrained crystal's, and the bare levels the strained film's.", "bare_work_function_eV": 4.84}, "fit": "6 cells of Fe(110) on 3 of NbAs(001), with [1-1-1] along [1-10], in 35.8 Å² and 60 atoms; the film is strained by +4.8% and −1.2% in the plane and −1.9% along its normal", "values": {"work_of_separation_J_per_m2": 3.21, "shortest_distance_across_A": 2.35, "contact_potential_eV": 0.39}, "standard_errors": {}, "definitions": {"work_of_separation_J_per_m2": "The energy to part the interface into two relaxed slabs, with the film still strained.", "shortest_distance_across_A": "The shortest distance between an atom of the substrate and one of the film.", "contact_potential_eV": "The film's work function less the substrate's, on the bare faces that join."}, "search": ["the learned potential PET-MAD, with D3's dispersion, relaxed 32 placings, and has a work of separation of 5.45 J/m² for the first joined cell, against its own bare slabs", "NbAs ends, before relaxing and in one cell of its face, in Nb, As at 1.0 Å, Nb at 2.9 Å", "the potential has no spin, and was given Cr in place of Fe", "in the search, ferromagnetic Fe kept its bulk's structure throughout"], "other_endings": [], "bonding": "shortest distance across 2.35 Å (Fe–As, the film's atom first); contacts within 1.17 times their covalent radii and 0.7 Å of both atoms' shortest: Fe–As 27.9 per nm² at 2.35–2.63 Å, Fe–Nb 5.6 per nm² at 3.10–3.11 Å", "structure": {"cell_A": [[3.454, 3.454, 0.0], [-6.907, 3.454, 0.0], [0.0, 0.0, 34.56]], "symbols": "As Nb As Nb As Nb As Nb As Nb As Nb As Nb As Nb As Nb As Nb As Nb As Nb Fe Fe Fe Fe Fe Fe Fe Fe Fe Fe Fe Fe Fe Fe Fe Fe Fe Fe Fe Fe Fe Fe Fe Fe Fe Fe Fe Fe Fe Fe Fe Fe Fe Fe Fe Fe", "substrate_atoms": 24, "positions_from_the_learned_potential_A": [[-1.73, 5.17, 6.59], [-3.45, 3.45, 7.52], [-3.45, 5.17, 9.52], [-1.73, 3.45, 10.49], [-3.45, 3.45, 12.43], [-1.73, 5.18, 13.38], [-1.73, 5.18, 16.18], [-3.45, 6.9, 15.17], [-5.18, 5.17, 6.59], [-3.45, 6.9, 7.52], [0.0, 1.72, 9.52], [-5.18, 3.45, 10.49], [-3.45, 6.9, 12.43], [-5.18, 5.18, 13.38], [-5.18, 5.18, 16.18], [-3.45, 3.45, 15.17], [-1.73, 1.72, 6.59], [0.0, 3.45, 7.52], [0.0, 5.17, 9.52], [1.73, 3.45, 10.49], [0.0, 3.45, 12.43], [-1.73, 1.72, 13.38], [-1.73, 1.72, 16.18], [-0.0, 3.45, 15.17], [-1.74, 5.15, 27.97], [-3.18, 5.43, 25.99], [-1.74, 5.15, 24.01], [-3.18, 5.43, 22.04], [-1.74, 5.15, 20.05], [-3.18, 5.43, 18.11], [-3.47, 3.42, 27.97], [-4.91, 3.71, 25.99], [-3.47, 3.42, 24.01], [-4.91, 3.71, 22.04], [-3.47, 3.42, 20.05], [-4.91, 3.71, 18.11], [1.14, 4.57, 27.97], [-0.3, 4.86, 25.99], [1.14, 4.57, 24.01], [-0.3, 4.86, 22.04], [1.14, 4.57, 20.05], [-0.3, 4.86, 18.11], [-4.62, 5.72, 27.97], [0.85, 2.56, 25.99], [-4.62, 5.72, 24.01], [0.85, 2.56, 22.04], [-4.62, 5.72, 20.05], [0.85, 2.56, 18.11], [-0.59, 2.84, 27.97], [-2.03, 3.13, 25.99], [-0.59, 2.84, 24.01], [-2.03, 3.13, 22.04], [-0.59, 2.84, 20.05], [-2.03, 3.13, 18.11], [-6.35, 3.99, 27.97], [-0.88, 0.83, 25.99], [-6.35, 3.99, 24.01], [-0.88, 0.83, 22.04], [-6.35, 3.99, 20.05], [-0.88, 0.83, 18.11]], "relaxed_positions_A": [[-1.73, 5.17, 6.59], [-3.45, 3.45, 7.52], [-3.45, 5.17, 9.52], [-1.73, 3.45, 10.49], [-3.45, 3.45, 12.43], [-1.73, 5.18, 13.36], [-1.73, 5.16, 16.14], [-3.39, 6.95, 15.21], [-5.18, 5.17, 6.59], [-3.45, 6.9, 7.52], [0.0, 1.72, 9.52], [-5.18, 3.45, 10.49], [-3.45, 6.91, 12.43], [-5.17, 5.18, 13.35], [-5.11, 5.24, 16.11], [-3.46, 3.45, 15.23], [-1.73, 1.72, 6.59], [0.0, 3.45, 7.52], [0.0, 5.17, 9.52], [1.73, 3.45, 10.49], [0.0, 3.45, 12.43], [-1.73, 1.72, 13.35], [-1.78, 1.67, 16.09], [-0.04, 3.42, 15.19], [-1.76, 5.12, 27.88], [-3.2, 5.41, 25.9], [-1.76, 5.12, 23.92], [-3.2, 5.41, 21.94], [-1.76, 5.13, 19.92], [-3.32, 5.35, 17.92], [-3.49, 3.4, 27.88], [-4.93, 3.69, 25.9], [-3.49, 3.4, 23.92], [-4.92, 3.68, 21.94], [-3.49, 3.4, 19.93], [-5.01, 3.58, 17.91], [1.12, 4.55, 27.88], [-0.32, 4.84, 25.9], [1.12, 4.55, 23.92], [-0.33, 4.84, 21.94], [1.12, 4.56, 19.98], [-0.17, 4.92, 17.93], [-4.64, 5.7, 27.88], [0.83, 2.53, 25.9], [-4.64, 5.7, 23.92], [0.83, 2.53, 21.95], [-4.65, 5.68, 19.97], [0.75, 2.54, 18.06], [-0.61, 2.82, 27.88], [-2.05, 3.11, 25.9], [-0.61, 2.82, 23.92], [-2.06, 3.11, 21.94], [-0.62, 2.83, 19.98], [-1.94, 3.24, 17.92], [-6.37, 3.97, 27.88], [-0.9, 0.81, 25.9], [-6.37, 3.97, 23.92], [-0.9, 0.81, 21.95], [-6.37, 3.95, 19.97], [-0.89, 0.75, 18.05]], "largest_force_eV_per_A": 0.064}, "notes_on_the_results": {"warnings": ["The joined cell has rearranged, moving an atom of Nb in NbAs by 2.1 Å, and another search could end elsewhere.", "Alone, the slab of NbAs has rearranged, moving an atom of Nb by 2.1 Å, much as in the joined cell. Its bare levels are that slab's, and the work is measured against it.", "The new slab is one more start, and not a search of the face's reconstructions, and the second joined cell is one more placing. A lower joined cell would have a higher work, and could have another line-up and dipole. The comparison with measurements had each search's own bare slabs and joined cell, so it doesn't test a work that is found this way."]}, "run_times": ["structure search with the learned potential PET-MAD and D3 (60 atoms): 121 s on 16 vCPUs (AMD EPYC).", "r²SCAN+rVV10 relaxation of a slab in our DFT code, 3 runs (24 to 60 atoms): 82 to 563 s each on 16 vCPUs (AMD EPYC, Intel Xeon).", "r²SCAN+rVV10 single point of a slab in our DFT code, 3 runs (24 to 60 atoms): 47 to 300 s each on 16 vCPUs (AMD EPYC, Intel Xeon).", "r²SCAN+rVV10 single point of a slab, with spin, in our DFT code, 2 runs (60 atoms): 183 to 277 s each on 16 vCPUs (AMD EPYC).", "r²SCAN+rVV10 single point of a slab in our DFT code, 2 runs (24 atoms): 30 to 37 s each on 8 vCPUs (AMD EPYC).", "r²SCAN+rVV10 single point of a slab, with spin, in our DFT code (36 atoms): 179 s on 8 vCPUs (AMD EPYC).", "r²SCAN+rVV10 relaxation of a slab in our DFT code (24 atoms): 59 s on 8 vCPUs (AMD EPYC).", "search of a film's placings with the learned potential PET-MAD and D3 (60 atoms): 40 s on 16 vCPUs (Intel Xeon).", "r²SCAN+rVV10 relaxation of a slab in our DFT code (60 atoms): 451 s on 16 vCPUs (AMD EPYC)."]}